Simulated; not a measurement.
{"formula": "CaTiF6", "space_group": "C2/m", "property": "relaxed structure and formation energy", "method": {"name": "r²SCAN", "program": "dft", "known_error": "On oxides and halides in our tests, it missed measured formation enthalpies by 0.07 eV per atom and volumes by 1% on average. Its competing phases and elements may have used any of our builds. Put on one zero, their energies agreed within 0.13 meV per atom in nine of ten, but about one magnetic run in fifty ended in another state."}, "notes": ["The hull is built from a list of measured and predicted phases of these elements, in the same method. Most of those were relaxed by a learned potential and then loosely by DFT, which in a few left the potential's cell as it was.", "In our tests the cohesive energies of 22 transition metals missed by 0.4 eV per atom on average, and a compound carries its elements' errors in proportion.", "A label such as F1 counts that element's sites, in the structure's order.", "The formation energy is relative to fcc Ca, ω-Ti (lower in r²SCAN than its usual form) and F₂ molecules.", "The gap of a halide in r²SCAN is typically 25 to 35% too narrow, by our tests."], "values": {"formation_energy_eV_per_atom": -3.914, "energy_above_hull_meV_per_atom": 0, "cohesive_energy_eV_per_atom": 5.42, "band_gap_eV": 5.4, "gap_is_direct": true, "least_direct_gap_eV": 5.4, "density_g_per_cm3": 2.47, "volume_Å3_per_atom": 16.98, "magnetic_order": "none", "dimensions_of_bonding": 3, "is_polar": false, "nearest_neighbours_Å": {"Ti–F": 1.87, "Ca–F": 2.25}, "neighbours": {"Ca": "6 F at 2.25 Å [CaF₆ octahedron]", "Ti": "6 F at 1.87 Å [TiF₆ octahedron]", "F1": "1 Ti at 1.87 Å and 1 Ca at 2.25 Å", "F2": "1 Ti at 1.87 Å and 1 Ca at 2.25 Å"}, "lowest_mixture_of_other_formulas": [{"formula": "CaTi2F10", "space_group": "Pban", "share_of_atoms": 0.812, "formation_energy_eV_per_atom": -3.811, "structure_is_from": "our own calculations"}, {"formula": "CaF2", "space_group": "Fm-3m", "share_of_atoms": 0.188, "formation_energy_eV_per_atom": -4.245, "structure_is_from": "the Materials Project"}], "energy_above_that_mixture_meV_per_atom": -22}, "measured": ["Measured on CaTiF6 (R-3m): volume 16.99 Å³/atom (diffraction)."], "structure": {"cell": {"a": 9.94, "b": 5.829, "c": 5.74, "beta": 125.23}, "sites": [["Ca", "2a", 0, 0, 0], ["Ti", "2d", 0, 0.5, 0.5], ["F", "4i", 0.2739, 0, 0.3363], ["F", "8j", 0.0311, 0.2731, 0.7572]], "relaxed_in": "r²SCAN", "before_relaxation": {"source": "a calculated one from the Alexandria database", "space_group": "C2/m", "cell": {"a": 9.076, "b": 6.053, "c": 5.47, "beta": 120.86}, "sites": [["Ca", "2a", 0, 0, 0], ["Ti", "2d", 0, 0.5, 0.5], ["F", "4i", 0.2675, 0, 0.3973], ["F", "8j", 0.052, 0.2784, 0.7764]]}}, "notes_on_the_results": {"notes": ["DFT reaches this structure both by itself and after a learned potential has taken the relaxation's first steps. No distortion of lower symmetry was looked for, except any that an order of spins or orbitals brings, so the crystal may be unstable against one.", "Through its 6 F, Ca shares corners with 6 Ti. Through its 6 F, Ti shares corners with 6 Ca.", "Another structure of this formula, one from the Materials Project in space group R-3, is level with the crystal, and has nearly the same volume.", "No moments survive from a start with parallel spins.", "The band gap is direct, at the zone-boundary point k = (1, 0, 0). Here k is in the reciprocal axes of the conventional cell."]}, "run_times": {"relaxation_and_ground_state": ["The learned potential PET-MAD, first guess at the structure, which DFT may not use (8 atoms): 13 s on 4 vCPUs (AMD EPYC).", "r²SCAN single point, 3 runs (8 atoms): from 9 s (4×4×4 k-mesh, spin-polarised) to 14 s (300 k-points) on 4 vCPUs (AMD EPYC), summing to 32 s.", "r²SCAN relaxation, 3 runs (8 atoms): from 7 s (48 k-points, 2 steps) to 11 s (48 k-points, 7 steps) on 4 vCPUs (AMD EPYC), summing to 29 s.", "r²SCAN single point with band energies, 2 runs (8 atoms, 4×4×4 k-mesh): 9 s (bands at 40 k-points) and 15 s (bands at 135 k-points) on 4 vCPUs (AMD EPYC).", "Together these used 6.5 vCPU-minutes."]}}